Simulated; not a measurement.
{"formula": "SrCaZnSi3", "space_group": "Fmmm", "property": "electric field gradients and quadrupole couplings", "method": {"name": "r²SCAN", "program": "dft", "known_error": "In our tests on 74 crystals, 83 quadrupole couplings of various elements lay typically 10% from the measured ones, and within 25% four times in five, though small ones can be far off."}, "notes": ["The gradients are for atoms at rest. Vzz is the tensor's principal value of largest size. A coupling is the size of eQVzz/h, for the isotope's tabulated quadrupole moment Q (Stone, IAEA, INDC(NDS)-0833, 2021). A site's number counts its element's sites in the structure's order."], "caution": "Some of these results are doubtful; see the notes after them.", "values": {"sites": {"Sr": {"Vzz_1e21_V_per_m2": 0.42, "asymmetry": 0.37, "isotope": "87Sr", "quadrupole_coupling_size_MHz": 3.06, "highest_NQR_line_MHz": 0.505}, "Ca": {"Vzz_1e21_V_per_m2": 0.47, "asymmetry": 0.28, "isotope": "43Ca", "quadrupole_coupling_size_MHz": 0.466, "highest_NQR_line_MHz": 0.099}, "Zn": {"Vzz_1e21_V_per_m2": 4.57, "asymmetry": 0.12, "Vzz_axis": "along b", "isotope": "67Zn", "quadrupole_coupling_size_MHz": 13.5, "highest_NQR_line_MHz": 4.03}, "Si1": {"Vzz_1e21_V_per_m2": 1.95, "asymmetry": 0.01}, "Si2": {"Vzz_1e21_V_per_m2": 2.2, "asymmetry": 0.48}}}, "structure": {"cell": {"a": 8.189, "b": 9.114, "c": 14.128}, "sites": [["Sr", "8h", 0, 0.2459, 0], ["Ca", "8f", 0.25, 0.25, 0.25], ["Zn", "8i", 0, 0, 0.3328], ["Si", "8i", 0, 0, 0.1672], ["Si", "16n", 0.2498, 0, 0.4158]], "relaxed_in": "r²SCAN", "starting_structure": "a guess, made by putting other elements into another crystal's structure, and relaxing or resizing it with learned potentials"}, "ground_state": {"method": "r²SCAN", "program": "dft", "energy_above_hull_meV_per_atom": 6, "magnetic_order": "none"}, "notes_on_the_results": {"notes": ["At Sr, Ca, Si1 and Si2, a coarser mesh of k-points may change the gradient by up to a quarter, or by 0.04 × 10²¹ V/m² where it is small."]}, "run_times": {"this_property": ["r²SCAN single point with electric field gradients, 2 runs (12 atoms): 10 s (360 k-points) and 15 s (720 k-points) on 16 vCPUs (AMD EPYC)."]}}